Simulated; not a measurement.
{"formula": "Cs2ZnGeCl6", "space_group": "Fm-3m", "property": "spin–orbit splittings at the band edges", "method": {"name": "r²SCAN with spin–orbit coupling", "program": "dft", "known_error": "In our tests on 11 semiconductors with no atom heavier than tellurium, r²SCAN's split-off energies were typically 5% under the measured ones (in Carrier and Wei, arXiv:cond-mat/0403409), while its gaps are usually too narrow, and its spin splittings have had only one test against measurement (Sakano et al., arXiv:1205.3005)."}, "notes": ["The bands, and so the gap, were made self-consistent with spin–orbit coupling, with no atom moved.", "The crystal has an inversion, which with time reversal keeps every level twofold, so no band's spins are split.", "The remaining notes are on the crystal's structure and ground state.", "The gap of a halide in r²SCAN+rVV10 is typically 25 to 35% too narrow, by our tests."], "structure": {"cell": {"a": 10.215}, "sites": [["Cs", "8c", 0.25, 0.25, 0.25], ["Zn", "4a", 0, 0, 0], ["Ge", "4b", 0.5, 0.5, 0.5], ["Cl", "24e", 0.2417, 0, 0]], "relaxed_in": "r²SCAN+rVV10", "starting_structure": "a calculated one from the Alexandria database"}, "values": {"r²SCAN_gap_without_the_coupling_eV": 2.13, "r²SCAN_gap_with_the_coupling_eV": 2.12, "valence_top_at": "X", "conduction_bottom_at": "L", "valence_spin_splitting_meV": 0, "valence_spin_splitting_coefficient_α_eV_Å": 0, "conduction_spin_splitting_meV": 0, "conduction_spin_splitting_coefficient_α_eV_Å": 0}, "ground_state": {"method": "r²SCAN+rVV10", "program": "dft", "energy_above_hull_meV_per_atom": 34, "magnetic_order": "none"}, "notes_on_the_results": {"notes": ["Without the coupling, neither edge is a threefold level that lies clear of the other bands, so no split-off energy is given."]}, "run_times": {"this_property": ["r²SCAN single point, 2 runs (10 atoms): 6 s (4×4×4 k-mesh) and 7 s (5×5×5 k-mesh) on 4 vCPUs (Intel Xeon).", "r²SCAN single point with band energies, 4 runs (10 atoms, 4×4×4 k-mesh): from 8 s (bands at 22 k-points) to 8 s (bands at 15 k-points) on 4 vCPUs (Intel Xeon), summing to 32 s.", "r²SCAN+SOC single point with band energies (10 atoms, 4×4×4 k-mesh, with a search for the band edges over many further k-points): 12 s on 16 vCPUs (Intel Xeon).", "Together these used 6.2 vCPU-minutes."]}}